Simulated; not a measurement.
{"formula": "MoPt2Ag", "space_group": "P4/mmm", "property": "plasma frequency and Fermi velocity", "method": {"name": "r²SCAN", "program": "The DFT code and BoltzTraP2 26.3.1", "known_error": "In our tests on 28 metals, its plasma frequencies missed the measured ones by 13% in the median and were mostly too high, most of all in the magnets Fe and FeSn, at 1.7 and 2.6 times the measured."}, "notes": ["BoltzTraP2 interpolated the bands from 702 irreducible k-points. The sums over the Fermi surface are at 300 K, without spin–orbit coupling. The plasma frequency is Drude's, unscreened. All electrons are taken to have one mean free path λ, which isn't calculated. Correlations that make electrons heavier are left out."], "values": {"plasma_frequency_eV": 5.91, "rms_fermi_velocity_1e5_m_per_s": 6.05, "resistivity_times_mean_free_path_1e-16_ohm_m2": 9.41, "lowest_plasma_frequency_eV": 5.5, "highest_plasma_frequency_eV": 6.1, "resistivity_times_mean_free_path_along_best_axis_1e-16_ohm_m2": 8.93, "resistivity_times_mean_free_path_along_worst_axis_1e-16_ohm_m2": 10.5}, "structure": {"cell": {"a": 2.799, "c": 8.002}, "sites": [["Mo", "1a", 0, 0, 0], ["Pt", "2h", 0.5, 0.5, 0.233], ["Ag", "1b", 0, 0, 0.5]], "relaxed_in": "r²SCAN", "starting_structure": "a calculated one from the Alexandria database"}, "ground_state": {"method": "r²SCAN", "program": "dft", "energy_above_hull_meV_per_atom": 48, "magnetic_order": "none"}, "notes_on_the_results": {"notes": ["The plasma frequency is 6.10 eV in the ab plane and 5.50 along c, with a root mean square of 5.91. On their own k-mesh, these sums have 0.57 states per eV and atom at the Fermi level.", "The resistivity times λ is 8.93 × 10⁻¹⁶ Ω m² in the ab plane and 10.5 along c, with a harmonic mean of 9.41."]}, "run_times": {"this_property": ["r²SCAN single point with band energies, 5 runs (4 atoms, 726 k-points): from 7 s (bands at 126 k-points) to 18 s (bands at 702 k-points) on 4 vCPUs, summing to 67 s.", "BoltzTraP2, band interpolation and Boltzmann transport, 3 runs (4 atoms, 8 bands): from 10 s (300 irreducible k-points) to 13 s (702 irreducible k-points) on 4 vCPUs (AMD EPYC), summing to 34 s.", "Together these used 6.7 vCPU-minutes."]}}